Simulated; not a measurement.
{"formula": "HgCd3Te4", "space_group": "P-43m", "property": "point defect", "of": {"defect": "N on Te's site"}, "method": {"name": "HSE06 supercell at one k-point, with the atoms held where r²SCAN+rVV10 left them after a search in PBEsol, and corrected for its size", "program": "VASP 6.6.1, with our DFT code for the band gap and the permittivities, and pydefect 0.10.1 for the correction", "known_error": "Only two deep acceptors' levels were checked, which were 0.06 and 0.13 eV deeper than measured."}, "notes": ["Charges from +3 to −1 were calculated, in a supercell of 48 atoms whose images lie 11.3 Å apart. There, at one mean-value k-point, away from Γ, VASP relaxed 14 defect structures with PBEsol, and then, with r²SCAN+rVV10, the best at each charge that the defect held. A relaxation stops, often at its first step in the second functional, once it is predicted to gain under 4 meV more in the first or 8 meV in the second, and that gain is counted. One that runs out of steps may have up to 50 meV left. The size correction (after Kumagai and Oba) uses a static permittivity of 13.2.", "Only the nearest neighbours are listed, so longer bonds may be left out.", "The remaining notes are on the crystal's structure and ground state.", "The ground state's two gaps alone don't show whether spin–orbit coupling has inverted the bands.", "Without spin–orbit coupling, a narrow gap in r²SCAN+rVV10 of a compound of Sb, Te, Hg or Tl can be too wide as well as too narrow.", "With spin–orbit coupling a gap in r²SCAN+rVV10 is usually too narrow, unless the bands are inverted, so it needn't be nearer the real one than the gap without."], "caution": "Some of these results are doubtful; see the notes after them.", "structure": {"cell": {"a": 6.519}, "sites": [["Hg", "1a", 0, 0, 0], ["Cd", "3c", 0, 0.5, 0.5], ["Te", "4e", 0.2506, 0.2506, 0.2506]], "relaxed_in": "r²SCAN+rVV10", "starting_structure": "an ordered model of a disordered alloy, made by putting other elements into a structure from the Materials Project or the Crystallography Open Database and relaxing it with the learned potential PET-OMat"}, "values": {"host_band_gap_eV": 1.12, "stable_charges": [3, 0, -1], "further_charges_may_be_stable": true, "transition_levels": [{"charges": "+3/0", "above_valence_band_eV": 0.04, "below_conduction_band_eV": 1.08}, {"charges": "0/-1", "above_valence_band_eV": 0.14, "below_conduction_band_eV": 0.98}]}, "ground_state": {"method": "r²SCAN+rVV10", "program": "our DFT code", "energy_above_hull_meV_per_atom": 4, "magnetic_order": "none"}, "notes_on_the_results": {"notes": ["VASP then ran HSE06 on five of the defect's structures and on the perfect cell, with the atoms held. Those are the states that were stable in r²SCAN or might become so, and the hybrid hasn't tested any other charge. The valence-band top is the perfect cell's highest level, moved by r²SCAN's step from its k-point to the true top, and the gap of 1.1 eV is HSE06's by our DFT code. These values leave out spin–orbit coupling, which narrows the ground state's gap by 0.26 eV.", "As the Fermi level rises through the gap, the defect's charge goes from +3 to 0, then −1. (+3/0) lies 0.04 eV above the valence-band top and 1.08 eV below the conduction-band bottom. It takes more than one electron at once (negative U), and there the charge +2 lies at most 0.08 eV higher (as 0 with free holes) and +1 lies 0.08 eV higher. (0/−1) lies 0.14 eV above the valence-band top and 0.98 eV below the conduction-band bottom.", "Counting from the valence-band top, the study from r²SCAN+rVV10's energies, in the same gap, has (0/−1) shallow, about 0.041 eV from the valence-band top by a hydrogen-like model.", "At a charge of −1, it has 3 Cd at 2.20 Å and 1 Hg at 2.21 Å, where Te had 3 Cd at 2.82 Å and 1 Hg at 2.83 Å. At a charge of 0, with one unpaired electron and 91% of the atoms' spin on one N, it has 3 Cd at 2.17 Å, where Te had 3 Cd at 2.82 Å and 1 Hg at 2.83 Å, and lies 0.6 Å off the site. At a charge of +3, it has 1 Te at 2.08 Å and 3 Cd at 2.24 to 2.29 Å, where Te had 3 Cd at 2.82 Å and 1 Hg at 2.83 Å, and lies 1.1 Å off the site, and one Te atom has moved 1.8 Å towards the defect's site.", "That near the valence-band top, and at so high a charge, (+3/0) may not lie in the gap at all, given the error of the correction for the cell's size.", "Another form of this crystal is 1 meV per atom lower, so this one may be unstable to a distortion that this supercell can't hold."]}, "run_times": {"this_property": ["Our DFT code, r²SCAN single point, 2 runs (8 atoms): 6 s (32 k-points) and 10 s (128 k-points) on 4 vCPUs (AMD EPYC).", "Our DFT code, r²SCAN single point with band energies, 3 runs (8 atoms, 5×5×5 k-mesh): from 9 s (bands at 2 k-points) to 16 s (bands at 36 k-points) on 4 vCPUs (AMD EPYC), summing to 35 s.", "Our DFT code, HSE06 single point (8 atoms, 54 k-points): 28 s on 16 vCPUs (AMD EPYC).", "Our DFT code, r²SCAN DFPT Γ-point phonons, permittivity and Born charges with their ground state (8 atoms, 128 k-points, 128-point k-mesh for the density and further k-points of its own for the field's response): 70 s on 16 vCPUs (AMD EPYC).", "pydefect, finite-size charge corrections, 21 runs: 2 to 3 s each on 4 vCPUs (AMD EPYC), summing to 47 s.", "Its runs, timed or not, include those on the perfect crystal, and the semilocal search for the defect's structures."]}}